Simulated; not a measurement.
{"formula": "HgBr2", "space_group": "P-3m1", "property": "band gap under pressure", "method": {"name": "r²SCAN+rVV10, from cells of slightly less and more volume with the shape and atoms relaxed, at 0 K", "program": "dft", "known_error": "In our tests of r²SCAN on nine mostly stiff crystals without moments, the gap's dE/d ln V was on average 1.0 eV from the measured one and its dE/dP 7 meV per GPa, though a soft crystal's error per GPa can be many times that."}, "notes": ["Its molecules, chains or layers are only weakly bound to one another, so the modulus, and any slope per GPa, is rough.", "The slopes leave out spin–orbit coupling, which can change them.", "The remaining notes are on the crystal's structure and ground state.", "The gap of a halide in r²SCAN+rVV10 is typically 25 to 35% too narrow, by our tests.", "With spin–orbit coupling a gap in r²SCAN+rVV10 is usually too narrow, so it needn't be nearer the real one than the gap without."], "caution": "Some of these results are doubtful; see the notes after them.", "structure": {"cell": {"a": 4.036, "c": 6.243}, "sites": [["Hg", "1a", 0, 0, 0], ["Br", "2d", "1/3", "2/3", 0.2551]], "relaxed_in": "r²SCAN+rVV10", "starting_structure": "a calculated one from the Materials Project"}, "values": {"gap_slope_with_pressure_meV_per_GPa": -29.8, "gap_slope_with_log_volume_eV": 0.58, "least_direct_gap_slope_with_log_volume_eV": -0.91, "hydrostatic_bulk_modulus_GPa": 19.5}, "ground_state": {"method": "r²SCAN+rVV10", "program": "dft", "energy_above_hull_meV_per_atom": 19, "band_gap_eV": 1.98, "band_gap_with_spin_orbit_eV": 1.85, "magnetic_order": "none"}, "notes_on_the_results": {"notes": ["With 2% less and more volume (steps of 0.02 in ln V), and the shape and atoms relaxed, the pressure changes by +0.43 and −0.35 GPa, which is a bulk modulus of 19.5 GPa. Each 1% of volume changes a by 0.16% and c by 0.68%.", "The r²SCAN+rVV10 gap changes by −11 meV when squeezed and by +13 meV when stretched, so dE/d ln V is 0.58 eV and dE/dP is −29.8 meV per GPa.", "The least direct gap changes by +21 meV when squeezed and by −15 meV when stretched, so its dE/d ln V is −0.91 eV and its dE/dP is 46.7 meV per GPa.", "Its elastic constants didn't settle whether the structure is mechanically stable, and these results are for it with its symmetry kept.", "A slope of under 1 eV in the volume is within the method's error, so even its sign is unsure.", "The remaining notes are on the crystal's structure and ground state.", "The crystal's relaxation began in space group P3 with 9 atoms in the primitive cell, and ended within 0.03 Å of the higher symmetry of space group P-3m1.", "The crystal lies 19 meV per atom above another structure of this formula, a measured one (COD 1536375) in space group Cmc2_1."]}, "run_times": {"this_property": ["r²SCAN+rVV10 relaxation in a fixed cell, 5 runs (3 atoms, 450 k-points): from 10 s (1 step) to 16 s (3 steps) on 4 vCPUs (Intel Xeon), summing to 65 s.", "r²SCAN+rVV10 single point with band energies, 3 runs (3 atoms, 144 k-points): from 8 s (bands at 63 k-points) to 8 s (bands at 46 k-points) on 4 vCPUs (Intel Xeon), summing to 24 s.", "Together these used 5.9 vCPU-minutes."]}}